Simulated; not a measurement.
{"fragment": "AlFI3", "formula": "AlFI3", "face": "IrAl(110)", "about": "Part of a network of reactions for the thermal atomic layer deposition of IrAl on itself. The slab was cut from the crystal at rev-vdW-DF2's lattice (a = 3.006 Å), and is 6.5 Å thick, with its lowest 50% of atoms held and Al and Ir outermost. In rev-vdW-DF2 it had the lowest surface energy, by only 1 to 3%, of 8 endings of 5 low-index faces that aren't polar, each in its smallest cell, at chemical potentials midway between those of the film's equilibria with its two neighbouring solids. In rev-vdW-DF2's tests of this slab with Cl, CO and an adatom, a finer k-mesh than the energies' moved an energy of adsorption by up to 0.04 eV (2.2%), a wider cell (where the site was the same) by 0.02 eV (1.0%), and more held layers by 0.08 eV (4.1%), where the percentages are of those energies' mean size.", "method": "Plane-wave PAW DFT. rev-vdW-DF2 made the structures and vibrations, from starts that learned potentials proposed, and r²SCAN+rVV10, optB88-vdW and RPBE are single points on those structures. optB88-vdW is close kin to rev-vdW-DF2, so their agreement shows little, and RPBE has no dispersion, so it binds large fragments too weakly. A star marks what is adsorbed. Each fragment is alone in its cell on a clean face, where a film that grows is crowded and rough. Energies are electronic, with no zero-point energy unless they say so. The slab is Al32Ir32, with its lowest 32 atoms held, in a cell of 1.02 nm² by 25 Å, with a dipole correction. Its k-mesh is 2×2 shifted for structures and 3×3 for energies, which are extrapolated from a Gaussian smearing of 0.2 eV. Each energy had a search for lower electronic states. rev-vdW-DF2's also tested for a magnet, and the other methods have spin only where it found one. Free molecules and solids were relaxed in rev-vdW-DF2 too, in cells and meshes of their own, and each method has one cutoff for them and the slab. Atoms count as bonded within 1.22 times the sum of their covalent radii plus 0.1 Å, and hollows of different stacking aren't told apart. Wavenumbers are with the slab held still, so by the reduced mass the stretch of a bond to one of its atoms is too low, by up to about half where that atom is much the lighter.", "search": "The learned potential PET-MAD relaxed 112 starts, which were made by docking it at random sites. It then tried 96 changes to the lowest. Another learned potential relaxed 144 more starts. DFT relaxed 4 of the proposed structures.", "known_errors": ["Against 9 binding energies of H, O and small molecules on Ru, Rh and Ir, derived from measurements, the mean absolute error was 0.33 eV (29% of the mean size) in rev-vdW-DF2, 0.49 (43%) in r²SCAN+rVV10, 0.33 (29%) in optB88-vdW and 0.29 (25%) in RPBE. In rev-vdW-DF2, all of them were too strong. RPBE's error is mostly that of NH₃ and two alkanes, which it binds too weakly or not at all. In rev-vdW-DF2, 7 differences between them of over 0.2 eV (0.61 on average) were 25% off, and 100% had the right sign. So rev-vdW-DF2 missed our pass mark (0.2 eV and 25%, with differences under 50% off and 85% right in sign). Trends between faces are barely tested. No measured case had a halogen, a precursor or a large ligand, or was on Mo or a compound.", "In all 26 whole reactions that were checked against tabulated enthalpies (of metal halides, carbonyls and RuO₄), all four methods put the way from the gaseous precursor to the film too far uphill, by a mean 1.6 to 1.9 eV a molecule (47% to 57% of the mean size). Their spread doesn't show this error, and how it's shared among the steps is unknown.", "A random 75 early fragments were searched again, about three times as hard and from another seed. In rev-vdW-DF2 that found a state over 0.1 eV lower (3% of a mean formation energy) in 6 of them, by at most 0.8 eV. The larger ones among them had had about 50 to 65 starts on PET-MAD, where later ones have 112."], "first_starts_that_became_something_else_on_PET-MAD": {"AlFI* + 2 I*": 55, "AlFI2* + I*": 24, "AlF* + 3 I*": 8}, "formation_energy_eV": {"reaction": "Al(solid) + HF(g) + 3 HI(g) → AlFI3* + 2 H2(g)", "rev-vdW-DF2": -7.52, "r²SCAN+rVV10": -8.22, "optB88-vdW": -7.7, "RPBE": -5.71, "range": "2.51 eV, 34% of their mean size (0.70 eV without RPBE)", "signs": "agree"}, "in_rev-vdW-DF2": {"bonded": "Al to 2 Al and 2 Ir; F to 1 Al; I to 1 Al and 2 Ir (×2)", "bonds_to_the_slab_Å": {"Al1–Ir(s)": [2.52, 2.52], "Al1–Al(s)": [2.78, 2.95], "F2–Al(s)": [1.97], "I4–Ir(s)": [2.75, 2.92], "I4–Al(s)": [2.92], "I5–Ir(s)": [2.75, 2.92], "I5–Al(s)": [2.93]}, "own_bonds_Å": {"Al1–F2": 1.8, "Al1–I3": 2.5}, "bader_charge_e": 0.03, "bader_charges_e": {"Al1": 2.11, "F2": -0.95, "I3": -0.7, "I4": -0.22, "I5": -0.22}, "work_function_eV": {"clean": 5.22, "with_it": 5.0}, "d_band_centre_of_the_bonded_atoms_when_clean_eV": -1.69, "largest_move_of_a_slab_atom_Å": 0.24, "wavenumbers_cm-1": "24 34 41 45 57 62 94 111 117 168 191 197 253 414 548", "poses_and_their_eV_above_it_on_the_structures_mesh": [["Al to 2 Al and 2 Ir; F to 1 Al; I to 1 Al and 2 Ir (×2)", 0.0], ["Al to 2 Al and 2 Ir; I to 1 Al; I to 1 Al and 2 Ir (×2)", 0.06]], "structure_Å": "Al1 0.00 0.00 1.90; F2 1.45 -1.03 2.15; I3 -1.07 0.76 4.03; I4 -1.54 -2.90 2.21; I5 2.21 2.42 2.21; Al(s) -1.82 1.28 -0.04; Al(s) 1.81 -1.28 0.23; Ir(s) -0.95 -1.21 -0.10; Ir(s) 0.82 1.29 -0.10; Al(s) 0.07 -3.73 -0.08; Ir(s) -2.64 -3.59 -0.22; Al(s) 3.53 1.17 -0.09; Ir(s) 2.50 3.68 -0.22"}, "doubts": ["Some of these results are doubtful; see the notes after them."], "notes_on_the_results": {"doubts": ["In DFT 1 of its 4 starts didn't stay whole, and the lowest of those became AlF* + 3 I*, so this minimum may be a high and short-lived one, whose energy is no guide to how strongly the face binds it."]}, "run_times": ["a search for a fragment's poses with the learned potential PET-MAD (69 atoms): 449 s on 16 vCPUs (AMD EPYC).", "relaxations with a learned potential, and not DFT (69 atoms): 18 s on one shared H100.", "rev-vdW-DF2 relaxation of a slab, 5 runs (64 to 69 atoms): 18 to 163 s each on 16 vCPUs (AMD EPYC, Intel Xeon).", "rev-vdW-DF2 single point on a slab, with a search for lower electronic states, 4 runs (64 to 69 atoms): 13 to 233 s each on 16 vCPUs (AMD EPYC).", "r²SCAN+rVV10 single point on a slab, with a search for lower electronic states, 2 runs (64 to 69 atoms): 79 to 109 s each on 16 vCPUs (AMD EPYC).", "optB88-vdW single point on a slab, with a search for lower electronic states, 2 runs (64 to 69 atoms): 30 to 33 s each on 16 vCPUs (AMD EPYC).", "RPBE single point on a slab, with a search for lower electronic states, 2 runs (64 to 69 atoms): 19 to 26 s each on 16 vCPUs (AMD EPYC).", "rev-vdW-DF2 force constants of an adsorbate by finite differences in the DFT code (69 atoms): 374 s on 16 vCPUs (AMD EPYC)."]}